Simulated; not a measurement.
{"formula": "K4SnSiSe6", "space_group": "P1", "property": "orbital make-up of the electronic states", "method": {"name": "r²SCAN+rVV10, with Löwdin's projections of the states", "program": "our DFT code", "known_error": "In our tests on 61 crystals, our DFT code and VASP agreed within 0.05 eV on a centre and 1 point on a share nine times in ten, but another choice of orbitals often changes a share by 10 to 60% of itself, and typically moves a centre by 0.1 eV, or by 0.3 for an early metal's d and 0.7 for a metal's p."}, "notes": ["Our DFT code projects the states on free atoms' orbitals, made orthogonal by Löwdin's method, and our own script averages over energy, so counts and shares are approximate.", "A shell's centre is the mean energy of the middle 80% of its filled states, over all its element's atoms, and its marks are the means around their 10% and 90% points. Its count includes its share of the bonds, so a formally empty shell has one too.", "Energies are from the valence-band top, and states are counted down to −17 eV. A shell may have gaps between its marks, so its centre is a mean and needn't be a level. Weight in a distant band can pull a mark far out, and the centre too.", "The shares of the highest filled and the lowest empty state are means over any states that are degenerate with them. Those within 0.3 eV can differ, since a flatter band nearby can outweigh that state.", "The rest of the states lies in shells that aren't named, such as most elements' outer s, or in no orbital, as between the atoms. Most metals' empty p shells aren't projected on, so their neighbours' counts and shares take in part of that weight.", "These states are calculated without spin–orbit coupling, which would split Se 4p and Sn 5p.", "The remaining notes are on the crystal's structure and ground state.", "The gap in r²SCAN+rVV10 is typically 20 to 30% too narrow, by our tests."], "values": {"filled_shells": {"K 3p": {"electrons_per_atom": 6.0, "centre_eV": -13.02, "lower_mark_eV": -13.2, "upper_mark_eV": -12.8}, "Sn 5s": {"electrons_per_atom": 1.2, "centre_eV": -7.65, "lower_mark_eV": -13.0, "upper_mark_eV": -5.7}, "Sn 5p": {"electrons_per_atom": 2.1, "centre_eV": null, "lower_mark_eV": null, "upper_mark_eV": -1.9}, "Si 3p": {"electrons_per_atom": 2.3, "centre_eV": null, "lower_mark_eV": null, "upper_mark_eV": -2.2}, "Se 4p": {"electrons_per_atom": 4.8, "centre_eV": -1.4, "lower_mark_eV": -4.3, "upper_mark_eV": -0.2}}, "shares_within_0.3_eV_of_the_valence_band_top_percent": {"Se 4p": 97, "the rest": 2}, "shares_within_0.3_eV_of_the_conduction_band_bottom_percent": {"Se 4p": 51, "Sn 5s": 29, "Si 3p": 3, "Sn 5p": 1, "the rest": 15}, "shares_of_the_highest_filled_state_percent": {"Se 4p": 98, "the rest": 2}, "shares_of_the_lowest_empty_state_percent": {"Se 4p": 41, "Sn 5s": 23, "Si 3p": 1, "Sn 5p": 1, "the rest": 33}}, "structure": {"cell": {"a": 6.832, "b": 7.426, "c": 8.52, "alpha": 74.86, "beta": 73.42, "gamma": 67.15}, "sites": [["K", "1a", 0, 0, 0], ["K", "1a", 0.2061, 0.4099, 0.2294], ["K", "1a", 0.4726, 0.7321, 0.424], ["K", "1a", 0.7541, 0.6663, 0.7968], ["Sn", "1a", 0.4675, 0.2615, 0.7983], ["Si", "1a", 0.7564, 0.1395, 0.4234], ["Se", "1a", 0.2591, 0.611, 0.8261], ["Se", "1a", 0.4047, 0.1459, 0.5596], ["Se", "1a", 0.4776, -0.0002, 0.0459], ["Se", "1a", 0.7439, 0.3744, 0.1971], ["Se", "1a", 0.852, 0.2415, 0.6253], ["Se", "1a", 0.9533, 0.8259, 0.3966]], "relaxed_in": "r²SCAN+rVV10", "starting_structure": "a calculated one from the Open Quantum Materials Database"}, "ground_state": {"method": "r²SCAN+rVV10", "program": "our DFT code", "energy_above_hull_meV_per_atom": 9, "magnetic_order": "none"}, "notes_on_the_results": {"notes": ["Part of Sn 5p lies far down, among the s bands, which pull its lower mark down to −12.2 eV, and can pull its centre too, which comes out at −4.64 eV, so neither is given as a value.", "Part of Si 3p lies far down, among the s bands, which pull its lower mark down to −12.2 eV, and can pull its centre too, which comes out at −5.36 eV, so neither is given as a value.", "The highest energy at which K 3p holds most of the states is −12.84 eV, and the next band begins 0.45 eV above that."]}, "run_times": {"this_property": ["Our DFT code, r²SCAN+rVV10 single point with density of states (12 atoms, 48 k-points, 567-point k-mesh for the density of states): 2.5 min on 16 vCPUs (Intel Xeon)."]}}